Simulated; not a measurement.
{"formula": "ZnPdF6", "space_group": "R-3", "property": "point defect", "of": {"defect": "Cl on F's site"}, "method": {"name": "r²SCAN supercell at one k-point, searched from several starting structures in PBEsol, corrected for its size, and set against HSE06's band edges", "program": "VASP 6.6.1, with our DFT code for the band edges and the permittivity, and pydefect 0.10.1 for the correction"}, "notes": ["Charges from +2 to −2 were calculated, in a supercell of 64 atoms whose images lie 9.9 Å apart. There, at one mean-value k-point, away from Γ, VASP relaxed 15 defect structures with PBEsol, and then, with r²SCAN, the best at each charge that the defect held. A relaxation stops, often at its first step in the second functional, once it is predicted to gain under 4 meV more in the first or 8 meV in the second, and that gain is counted. One that runs out of steps may have up to 50 meV left. The size correction (after Kumagai and Oba) uses a static permittivity of 6.0 to 7.0 by axis.", "The remaining notes are on the crystal's structure and ground state.", "In our tests on compounds of Rh, Ir, Pd, Pt or Au with oxygen or a halogen, the gap in r²SCAN was typically 30 to 50% narrower than HSE06's, which may itself be too wide."], "caution": "Some of these results are doubtful; see the notes after them.", "structure": {"cell": {"a": 4.954, "c": 13.646}, "sites": [["Zn", "3a", 0, 0, 0], ["Pd", "3b", 0, 0, 0.5], ["F", "18f", 0.0102, 0.3594, 0.2485]], "relaxed_in": "r²SCAN", "starting_structure": "a measured one from the Crystallography Open Database"}, "values": {"host_band_gap_eV": 3.87, "stable_charges": [1, 0], "transition_levels": [{"charges": "+1/0", "above_valence_band_eV": 1.25, "below_conduction_band_eV": 2.62}], "formation_energy_with_fermi_level_at_valence_band_top_eV": {"+1": 0.44, "0": 1.69}, "formation_energy_with_fermi_level_in_mid_gap_eV": 1.69, "growth_for_these_energies": {"favours_the_defect": "most", "chemical_potentials_from_elements_at_0_K_eV": {"Cl": -1.2, "F": -1.51}, "in_equilibrium_with": ["Cl₂ gas at 1000 K and 1 bar", "solid ZnF₂ from the Materials Project", "solid PdF₃ from our own calculations"]}, "unpaired_electrons": {"+1": 1, "0": 0}, "capture_of_a_carrier": {"charge_before": 1, "captures": "electron", "zero_phonon_line_eV": 2.62, "relaxation_energy_eV": 0.39, "mean_phonon_energy_meV": 41, "huang_rhys_factor": 9.4, "classical_barrier_to_nonradiative_capture_eV": 3.25, "emission_peak_if_radiative_eV": 2.24, "emission_width_at_300_K_eV": 0.36}}, "ground_state": {"method": "r²SCAN", "program": "our DFT code", "energy_above_hull_meV_per_atom": 0, "magnetic_order": "none"}, "notes_on_the_results": {"notes": ["Aligned by the mean electrostatic potential, HSE06's valence-band top lies 1.31 eV below r²SCAN's, and its conduction-band bottom 0.46 eV above r²SCAN's, whose gap is 2.09 eV with the supercell's settings. Unless it is said below, a deep level stays put while those edges move, so its depth changes by that edge's shift.", "At a charge of 0, it has 1 Pd at 2.20 Å and 1 Zn at 2.28 Å, where F had 1 Pd at 1.92 Å and 1 Zn at 2.01 Å, and lies 0.3 Å off the site. At a charge of +1, with one unpaired electron and 35% of the atoms' spin on one Cl, it has 1 Pd at 2.21 Å and 1 Zn at 2.40 Å, where F had 1 Pd at 1.92 Å and 1 Zn at 2.01 Å, and lies 0.4 Å off the site.", "At a charge of +1 the defect can capture an electron from the conduction-band bottom, which frees 2.62 eV. The atoms then move, by 1.6 amu^½ Å in mass-weighted distance, and give 0.39 eV to phonons, so the emission peaks at 2.24 eV. Of that relaxation, 0.22 eV is the correction for the cell's size, mostly for the ions' polarisation beyond it. The motion and its forces are only those within the cell. By the forces that set off that motion, the phonons' mean energy is 41 meV, and so the Huang–Rhys factor is 9.4. That makes the band 0.30 eV wide at half its height in the cold, and 0.36 eV at 300 K. The two states' parabolas cross 3.2 eV up, which is the classical barrier to capture without light. Any error in HSE06's gap passes into these energies. Stiff modes rule the phonons' mean energy, so the Huang–Rhys factor is a lower bound. The electron is taken from its band's edge, though by this method it first traps itself in this crystal, by 0.69 eV, which would lower the zero-phonon line by as much. In our tests in GaN, this method's emission peaks were 0.15 to 0.9 eV too low.", "With the Fermi level at the valence-band top, the formation energy is 2.52 eV at a charge of +2. By these runs that charge is never stable, and in a larger cell the defect may not keep it.", "Cl₂ and F₂ are taken as no richer than at 1000 K and 1 bar, and all else is at 0 K. The supercell's shape and volume were held, and the strain around this Cl reaches its images, so the formation energies may be too high or too low.", "The level (+1/0) lies inside r²SCAN's own valence band, and would leave the gap if it moved with that edge to HSE06's. An electron that might trap itself beside it wasn't sought. Only the nearest neighbours are listed, so longer bonds may be left out. In such a compound of Pd, HSE06's gap may be too wide as well as too narrow, and the levels' depths err with it. The edges' error also passes into the formation energies of charged states, and of those with a shallow or localised carrier."], "on_the_method": {"known_error": "This sort of defect wasn't checked systematically, but donors' levels deeper than 0.1 eV were 0.4 eV from measured ones on average, and anion vacancies' 0.6 eV; formation energies were 0.5 eV off for Schottky and Frenkel pairs, nearly all in halides, and a like calculation of neutral oxygen vacancies was 0.8 eV off."}}, "run_times": {"this_property": ["Our DFT code, r²SCAN single point (8 atoms, 100 k-points): 5 s on 4 vCPUs (AMD EPYC).", "Our DFT code, HSE06 single point with band energies (8 atoms, 100 k-points, bands at 1 k-point): 22 s on 16 vCPUs (AMD EPYC).", "Our DFT code, r²SCAN single point with band energies (8 atoms, 6×6×6 k-mesh, bands at 4 k-points): 6 s on 4 vCPUs (AMD EPYC).", "Our DFT code, r²SCAN DFPT Γ-point phonons, permittivity and Born charges with their ground state (8 atoms, 196 k-points, further k-points of its own for the field's response): 17 s on 16 vCPUs (AMD EPYC).", "pydefect, finite-size charge corrections, 19 runs: 2 to 4 s each on 4 vCPUs (AMD EPYC), summing to 52 s.", "Its runs, timed or not, include those on the perfect crystal, and any on an element, but not those behind its hull of competing phases."]}}